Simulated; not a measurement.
{"property": "capture of carriers at a defect's level", "host": "α-Al₂O₃", "formula": "Al2O3", "space_group": "R-3c", "defect": "Ga on a site of Al", "symbol": "Ga_Al", "level": "(+1/0)", "series": ["Capture at the levels of Ga_Al in α-Al₂O₃", "Capture at the (+1/0) level of Ga_Al in α-Al₂O₃, alone and with a neighbouring defect", "Capture at the (+1/0) level of defects on a site of Al in α-Al₂O₃", "Capture at the (+1/0) level of Ga on a cation's site, in several hosts"], "method": "Every value is calculated by DFT, and not measured, in our plane-wave PAW DFT code. Each is under its method's name: the screened hybrid HSE06; DD-r²SCAN, which is r²SCAN with a share of 1/ε∞ = 0.322 of unscreened exact exchange; the middle-range hybrid HISS; or plain r²SCAN, whose gap is too narrow. The cell has 190 sites, on r²SCAN's lattice, with one mean-value k-point and smooth cutoffs centred on 510 eV (HSE06 and HISS) and 540 eV (DD-r²SCAN and r²SCAN). Each charge's start came from a search of many sites, shapes and spins in r²SCAN and HSE06, on an earlier build. HSE06 relaxed those starts. To find two states that a downhill path joins, one charge's structure is then given the other charge and relaxed. Each method relaxed both states at those spins, and followed each along the line through the minima, with closed shells kept unpolarised. Lower electronic states were searched for at both minima's structures, and not at the other points. The points take a looser SCF tolerance than the default, which moved a test's energy by under 0.2 meV. Where the carrier leaves its orbital on the defect, the difference of the two curves is extended as a straight line. Levels have Kumagai and Oba's correction (Phys. Rev. B 89, 195205), and count from that method's own band edges. The ions beyond the cell are added, as a second vibration that a point charge displaces, to the relaxation energies, Huang–Rhys factors, light, barriers and cross-sections. Cross-sections follow Alkauskas, Yan and Van de Walle (Phys. Rev. B 90, 075202), on each method's anharmonic curves. All take HSE06's electron–phonon coupling with the bands within 26 meV of the edge, uncorrected for the cell's charge, and a point charge's Sommerfeld factor at HSE06's harmonic mean mass. That analysis is by our own code. There is no spin–orbit coupling, dispersion term, vibrational entropy or narrowing of the gap by vibrations.", "lab_check": {"result": "This kind missed most of the marks that were set before it was compared with measurements. Only its levels passed. The figures are HSE06's, mostly for Si, Ge and GaN, and no gate oxide or silicon nitride was checked.", "levels": "Passed in HSE06 and DD-r²SCAN, and missed in the other two. 55 of 57 were found, and missed by 0.13 eV on average (10% of the gap), and by up to 0.67. DD-r²SCAN's missed by 0.13, HISS's by 0.18 and r²SCAN's by 0.28. Differences within a host missed by 0.14 eV, which is 90% of their mean size, though those over 0.2 eV had the right sign in 93% of pairs. The only three in oxides (Ga₂O₃ and ZnO) were all about 0.4 eV too shallow (34 to 71% of their depth). HSE06's gaps of GaN and AlN are 8% too narrow, and the other hybrids' 5 to 16% too wide. Oxides' gaps may be further off.", "relaxation_energies": "Missed. 20 were too large by 0.17 eV on average (53% of the measured mean), as an offset and not a factor, and the other hybrids' were larger still. In GaN about 0.07 eV of that comes from how the measured ones are defined. Changes within a host were good to 28%, and those over 0.1 eV had the right sign in 96% of pairs. Ten phonon energies were 37% too low, largely as they leave out the ions beyond the cell.", "light": "Missed. All 16 energies were too low, by 0.45 eV on average (17%; DD-r²SCAN's missed by 12% and HISS's by 11%) and by up to 1.3 in ZnO, though changes over 0.2 eV within a host all had the right sign. Ten widths in GaN were within 11% on average, but their order was unreliable.", "cross_sections": "Missed badly. 30 of 44 got a value. The 16 that release under three times their relaxation energy were off by a median factor of 10, and by up to 10⁵. The other 14 were off by a median factor of about 6,000, and by up to 10¹⁰ or more, nearly all too low, as were all 7 at attractive centres.", "barriers": "Missed. The cross-sections' own had a value for only 11, which missed by 0.02 eV on average, or as much as their size. Of the 16 classical barriers on the curves, 8 were under 0.1 eV, and the rest were 0.12 to 2.3 eV. So a high barrier or a small cross-section here doesn't show that the real capture is slow."}, "known_error": "A random sample, of 69 levels of 25 defects, was repeated in HSE06 in a cell about twice as large, at one k-point. In gaps over 2 eV the levels moved by 0.3% of the gap on average, the relaxation energies by 1.5% of their mean and the barriers by 5% of theirs. In narrower gaps those were 1.3%, 7% and 27%, the last mostly in a few cases. Cross-sections typically moved under twofold, but at worst by over 10⁵ (in Ge). By the later, fuller set of those repeats, about one in nine distances between the minima, and one in seven Huang–Rhys factors, moved by 10% or more. Searching 26 crossings in all coordinates changed their barriers by about 20% of their mean, and lowered 5 by over 0.1 eV. In a small cell, VASP's HSE06 repeated 172 sums of the two relaxation energies to 0.3% of their mean in the wider gaps, and to 0.5% in the narrower. In one more it ended in another electronic state, and was 55% higher. A barrier that rests on an extended curve is rough. Searching 61 defects again, with three times the random moves, found a lower state at 7 of their 183 stable charges (4%).", "definitions": "Q is the mass-weighted distance along the straight line from the higher charge's minimum (x = 0) to the lower's (x = 1). A charge's relaxation energy is its energy at the other's structure above its own minimum. Its phonon energy is from the cell's curvature along Q about that minimum, and its Huang–Rhys factor counts the phonons in its relaxation. A barrier on the curves is the least classical energy at which the two states meet, with the carrier at its band's edge. Tunnelling or a crossing off the line can make a real activation energy far lower, and a repulsive centre's field adds to it. Marcus's is (released − λ)²/4λ, for the mean relaxation energy λ, where the two are within twofold. A capture is inverted if it releases more than the final charge's relaxation energy. Light's energies are vertical ones, between the level and that band's edge. They're given where they lie in the gap and both charges keep the carrier on the defect, and don't show that it glows. A width is at half height, for a Gaussian. It takes one vibration along the line for all those in the cell, and so is narrower than they would give wherever soft and stiff ones both take part. A cross-section is for direct capture by many phonons alone, into one final structure, and is the coefficient over √(3kT/m), with the density-of-states mass. It leaves out capture through excited or hydrogen-like states, other vibrations, Auger capture and light, so a real one can be far larger. The carrier is taken to be in its band, though many oxides trap holes by themselves. A host's atom between the sites, with an empty site beside it, has sometimes just swung aside by about 1 Å, with its bonds whole. A small v is a vacancy.", "band_gap_eV": {"HSE06": 8.11, "DD-r²SCAN": 10.15, "HISS": 9.45, "r²SCAN": 7.15}, "level_above_valence_band_eV": {"HSE06": 0.18, "DD-r²SCAN": 1.16, "HISS": 0.63}, "distance_between_the_minima_u½Å": {"HSE06": 1.88, "DD-r²SCAN": 2.05, "HISS": 2.05}, "longest_move_of_an_atom_Å": {"HSE06": 0.24, "DD-r²SCAN": 0.19, "HISS": 0.19}, "part_of_each_relaxation_energy_from_ions_beyond_the_cell_eV": 0.39, "states": [{"charge": 1, "net_spin_μB": 1, "structure_in_HSE06": "One Ga lies on a 6-fold site of Al, with 5 O at 1.83 to 2.04 Å.", "relaxation_is_a_rough_one_from_an_extended_curve_in": "HSE06, DD-r²SCAN and HISS", "relaxation_energy_eV": {"HSE06": 1.17, "DD-r²SCAN": 1.53, "HISS": 1.48}, "phonon_energy_meV": {"HSE06": 44, "DD-r²SCAN": 49, "HISS": 49}, "Huang_Rhys_factor": {"HSE06": 21.0, "DD-r²SCAN": 27.0, "HISS": 26.0}}, {"charge": 0, "net_spin_μB": 0, "structure_in_HSE06": "One Ga lies on a 6-fold site of Al, with 6 O at 1.90 to 2.05 Å.", "relaxation_energy_eV": {"HSE06": 1.6, "DD-r²SCAN": 1.79, "HISS": 1.79}, "phonon_energy_meV": {"HSE06": 56, "DD-r²SCAN": 56, "HISS": 56}, "Huang_Rhys_factor": {"HSE06": 25.0, "DD-r²SCAN": 29.0, "HISS": 29.0}}], "electron_capture": {"reaction": "Ga_Al(+1) + e⁻ → Ga_Al(0)", "centre": "attractive", "energy_released_eV": {"HSE06": 7.94, "DD-r²SCAN": 8.99, "HISS": 8.82}, "barrier_on_the_curves_eV": {"HSE06": "over 2.5", "DD-r²SCAN": "over 2.5", "HISS": "over 2.5"}, "Marcus's_barrier_eV": {"HSE06": "over 2.5", "DD-r²SCAN": "over 2.5", "HISS": "over 2.5"}, "emitted_light_eV": {"HSE06": 6.33, "DD-r²SCAN": 7.2, "HISS": 7.03}, "its_width_at_0_K_eV": {"HSE06": 0.8, "DD-r²SCAN": 0.8, "HISS": 0.8}, "doubts_on_the_cross_section": "In HSE06 the capture releases over three times its relaxation energy, where one vibration gives far too little, and other routes usually take over. An attractive centre often captures much faster through its hydrogen-like states.", "direct_multiphonon_cross_section_at_300_K_cm²": {"HSE06": "under 1e-24", "DD-r²SCAN": "under 1e-24", "HISS": "under 1e-24"}, "in_HSE06": {"coupling_eV_per_u½Å": 0.068, "coupling_taken_at": "Ga_Al(+1)", "Sommerfeld_factor_at_300_K": 10.0}}, "hole_capture": {"reaction": "Ga_Al(0) + h⁺ → Ga_Al(+1)", "centre": "neutral", "energy_released_eV": {"HSE06": 0.18, "DD-r²SCAN": 1.16, "HISS": 0.63}, "barrier_rests_on_an_extended_curve_in": "HSE06 and DD-r²SCAN", "barrier_on_the_curves_eV": {"DD-r²SCAN": 0.03}, "Marcus's_barrier_eV": {"HSE06": 0.26, "DD-r²SCAN": 0.04, "HISS": 0.15}, "absorbed_light_that_frees_the_carrier_eV": {"HSE06": 1.78, "DD-r²SCAN": 2.95, "HISS": 2.42}, "direct_multiphonon_cross_section_at_300_K_cm²": {"HSE06": 5.7e-18, "DD-r²SCAN": 8.7e-15, "HISS": 1.7e-16}, "its_range_among_the_hybrids_in_decades": 3.2, "in_HSE06": {"coupling_eV_per_u½Å": 0.043, "coupling_taken_at": "Ga_Al(+1)", "Sommerfeld_factor_at_300_K": 1.0, "coefficient_at_300_K_cm³_per_s": 4.5e-11, "cross_section_cm²": {"150 K": 6.2e-19, "450 K": 2.7e-17}, "its_activation_energy_near_300_K_eV": 0.1}}, "agreement_between_methods": {"the_level_lies": {"in the gap's lower half": "HSE06, DD-r²SCAN and HISS"}, "the_lower_barrier_on_the_curves_is": {"the hole's": "HSE06, DD-r²SCAN and HISS"}, "the_electron's_capture_is": {"inverted": "HSE06, DD-r²SCAN and HISS"}, "the_hole's_capture_is": {"not inverted": "HSE06, DD-r²SCAN and HISS"}, "range_of_λ_among_the_hybrids_as_percent_of_its_mean": 17}, "atoms_in_HSE06": {"orbital_that_takes_the_carrier": "By Löwdin's projections at x = 0.5 and one k-point, which can make like atoms differ, it has 42% on O6 (mostly p) and 23% on O8 (mostly p), and 11% on the half of the atoms that is furthest from the defect.", "bonds_and_near_distances_that_change_most_Å_from_+1_to_0": ["O6–Ga1 2.396 → 2.048", "O6–O8 2.40 → 2.70", "Al4–O8 2.083 → 1.966", "O9–Al3 1.867 → 1.962", "Al2–O6 1.926 → 1.855", "O6–Al1 2.034 → 1.965", "O7–Al2 1.906 → 1.972"], "columns": "atom | place at x = 0, in Å from the defect's middle | move to x = 1, in Å | moments at x = 0 and 1, in μB | Bader charges likewise", "nearest_atoms": ["Ga1 | 0.00 0.00 0.00 | 0.04 0.08 0.07 | 0.01 0.00 | 2.02 2.04", "O1 | -0.75 -1.50 -0.75 | 0.03 0.04 0.01 | 0.00 0.00 | -1.60 -1.62", "O2 | -0.88 1.51 -0.69 | -0.04 0.00 -0.04 | 0.01 0.00 | -1.59 -1.62", "O3 | 1.73 0.21 -0.69 | 0.01 -0.02 -0.04 | 0.01 0.00 | -1.59 -1.62", "O4 | 0.76 -1.16 1.47 | 0.01 -0.05 0.01 | 0.01 0.00 | -1.63 -1.66", "O5 | -1.39 0.13 1.48 | -0.06 -0.04 0.00 | 0.02 0.00 | -1.63 -1.65", "O6 | 0.90 1.49 1.65 | -0.11 -0.13 -0.17 | 0.55 0.00 | -1.21 -1.65", "Al1 | 0.02 0.08 2.82 | 0.01 0.01 -0.05 | 0.00 0.00 | 2.59 2.59", "Al2 | 2.50 1.49 0.58 | -0.07 -0.02 0.03 | 0.01 0.00 | 2.59 2.59", "Al3 | -0.03 2.94 2.33 | 0.07 -0.10 -0.03 | 0.01 0.00 | 2.59 2.59", "O7 | 3.89 1.46 -0.72 | -0.01 0.01 0.01 | 0.00 0.00 | -1.72 -1.72", "O8 | 1.52 2.79 3.56 | -0.02 0.05 0.07 | 0.27 0.00 | -1.49 -1.73", "O9 | -0.71 4.10 3.63 | 0.01 -0.01 -0.01 | 0.00 0.00 | -1.73 -1.73", "Al4 | -0.01 2.81 4.98 | 0.04 0.02 -0.04 | 0.00 0.00 | 2.59 2.59"]}, "curves_in_HSE06": {"columns": "x | Q in u½Å | the cell's energy in eV above its own minimum, of Ga_Al(+1) | of Ga_Al(0). Brackets mark a point that the curve leaves out, as one charge's electrons are changing their state there or before it, and a dash one that wasn't obtained.", "points": ["-1.62 | -3.04 | 2.621 | 8.212", "-1.21 | -2.28 | 1.414 | 5.802", "-0.82 | -1.53 | 0.614 | 3.889", "-0.43 | -0.81 | 0.164 | 2.429", "0.00 | 0.00 | 0.000 | 1.209", "0.25 | 0.47 | 0.049 | 0.691", "0.50 | 0.94 | 0.177 | 0.314", "0.75 | 1.41 | (0.303) | 0.081", "1.00 | 1.88 | (0.294) | 0.000", "1.33 | 2.50 | (0.443) | 0.157", "1.64 | 3.08 | (0.897) | 0.629", "1.93 | 3.63 | (1.687) | 1.441", "2.21 | 4.15 | (2.879) | 2.656"]}, "host_crystal": {"primitive_cell_Å": ["-4.7596 0.0000 0.0000", "2.3798 -4.1219 0.0000", "-2.3798 1.3740 4.3321"], "supercell_matrix": [[-2, -3, -1], [0, 2, -1], [3, 0, -1]], "nearest_image_Å": 12.7, "means_over_directions_in_r²SCAN": {"optical_permittivity": 3.1, "static_permittivity": 10.1, "mean_longitudinal_optical_phonon_meV": 108}, "masses_of_one_band_and_valley_in_HSE06": {"electron": {"density_of_states": 0.38, "harmonic_mean": 0.38}, "hole": {"density_of_states": 2.1, "harmonic_mean": 0.9}}}, "notes_on_the_results": {"notes_with_values_in_HSE06_unless_they_name_another_method": ["In r²SCAN a carrier spread over the cell on relaxing, so there are no values."]}, "run_times": ["HSE06 relaxation and search for lower electronic states in our DFT code, 3 runs (190 atoms): 16 to 27 s each on one H200.", "HSE06 in our DFT code: both charges' relaxations, the points of both curves, and the searches for lower electronic states (190 atoms): 135 s on one H200.", "HSE06 relaxation of the perfect supercell, and band edges in the primitive cell, in our DFT code (190 atoms): 22 s on one H200.", "HSE06 electron–phonon couplings with the band edges in our DFT code (190 atoms): 69 s on one H200.", "DD-r²SCAN in our DFT code: both charges' relaxations, the points of both curves, and the searches for lower electronic states (190 atoms): 192 s on one H200.", "DD-r²SCAN relaxation of the perfect supercell, and band edges in the primitive cell, in our DFT code (190 atoms): 14 s on one H200.", "HISS in our DFT code: both charges' relaxations, the points of both curves, and the searches for lower electronic states (190 atoms): 192 s on one H200.", "HISS relaxation of the perfect supercell, and band edges in the primitive cell, in our DFT code (190 atoms): 28 s on one H200.", "r²SCAN in our DFT code: both charges' relaxations, the points of both curves, and the searches for lower electronic states (190 atoms): 340 s on 32 vCPUs (Intel Xeon).", "r²SCAN relaxation of the perfect supercell, and band edges in the primitive cell, in our DFT code (190 atoms): 12 s on 32 vCPUs (AMD EPYC)."]}